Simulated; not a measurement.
{"formula": "VCuZn6", "space_group": "P4/mmm", "property": "relaxed structure and formation energy", "method": {"name": "r²SCAN", "program": "dft", "known_error": "On magnetic metals in our tests, it missed measured formation enthalpies by 0.08 eV per atom and volumes by 2% on average. Its competing phases and elements may have used any of our builds. Put on one zero, their energies agreed within 0.13 meV per atom in nine of ten, but about one magnetic run in fifty ended in another state."}, "notes": ["A learned potential took the relaxation's first steps, and DFT finished it. No distortion of lower symmetry was looked for, except any that an order of spins or orbitals brings, so the crystal may be unstable against one.", "The hull is built from a list of measured and predicted phases of these elements, in the same method. Most of those were relaxed by a learned potential and then loosely by DFT, which in a few left the potential's cell as it was.", "In our tests the cohesive energies of 22 transition metals missed by 0.4 eV per atom on average, and a compound carries its elements' errors in proportion.", "The states at the Fermi level are averaged over about 0.1 eV.", "A label such as Zn1 counts that element's sites, in the structure's order.", "The formation energy is relative to bcc V, fcc Cu and hcp Zn.", "Our list of phases has no other structure of this formula, so none was compared.", "r²SCAN can give a metal moments that are too large, or that the real one lacks, and can choose the wrong order."], "caution": "Some of these results are doubtful; see the notes after them.", "structure": {"cell": {"a": 3.815, "c": 7.528}, "sites": [["V", "1a", 0, 0, 0], ["Cu", "1b", 0, 0, 0.5], ["Zn", "1c", 0.5, 0.5, 0], ["Zn", "1d", 0.5, 0.5, 0.5], ["Zn", "4i", 0, 0.5, 0.2587]], "relaxed_in": "r²SCAN", "before_relaxation": {"source": "a calculated one from the Alexandria database", "space_group": "P4/mmm", "cell": {"a": 3.878, "c": 7.532}, "sites": [["V", "1a", 0, 0, 0], ["Cu", "1b", 0, 0, 0.5], ["Zn", "1c", 0.5, 0.5, 0], ["Zn", "1d", 0.5, 0.5, 0.5], ["Zn", "4i", 0, 0.5, 0.2546]]}}, "values": {"formation_energy_eV_per_atom": -0.039, "energy_above_hull_meV_per_atom": 59, "cohesive_energy_eV_per_atom": 2.21, "band_gap_eV": 0.0, "states_at_fermi_level_per_eV_per_atom": 0.41, "unenhanced_sommerfeld_coefficient_mJ_per_K2_per_mol_of_atoms": 0.96, "density_g_per_cm3": 7.68, "volume_Å3_per_atom": 13.69, "magnetic_order": "antiferromagnetic", "kind_of_order_is_decided_in_this_method": true, "net_moment_μB_per_formula_unit": 0.0, "dimensions_of_bonding": 3, "is_polar": false, "nearest_neighbours_Å": {"Cu–Zn": 2.63, "Zn–Zn": 2.63, "V–Zn": 2.7}, "neighbours": {"V": "12 Zn (4 at 2.70 and 8 at 2.73 Å) [cuboctahedron]", "Cu": "12 Zn (8 at 2.63 and 4 at 2.70 Å) [cuboctahedron]", "Zn1": "4 V at 2.70 Å and 8 Zn at 2.73 Å [cuboctahedron]", "Zn2": "8 Zn at 2.63 Å and 4 Cu at 2.70 Å [cuboctahedron]", "Zn3": "2 Cu at 2.63 Å, 8 Zn (2 at 2.63, 4 at 2.70 and 2 at 2.73 Å) and 2 V at 2.73 Å [cuboctahedron]"}, "shortest_distances_of_other_pairs_Å": {"V–Cu": 3.76, "V–V": 3.81, "Cu–Cu": 3.81}, "lowest_mixture_of_other_formulas": [{"formula": "VZn3", "space_group": "Pm-3m", "share_of_atoms": 0.5, "formation_energy_eV_per_atom": -0.106, "structure_is_from": "the Materials Project"}, {"formula": "Cu17Zn35", "space_group": "P1", "share_of_atoms": 0.309, "formation_energy_eV_per_atom": -0.115, "structure_is_from": "the Materials Project"}, {"formula": "CuZn7", "space_group": "P-6m2", "share_of_atoms": 0.191, "formation_energy_eV_per_atom": -0.048, "structure_is_from": "Alexandria"}], "energy_above_that_mixture_meV_per_atom": 59}, "notes_on_the_results": {"notes": ["In its magnetic order, a distortion strains the crystal by up to 0.6%, which is averaged out in the structure that is given."]}, "run_times": {"relaxation_and_ground_state": ["The learned potential PET-OMat, first guess at the structure, which DFT may not use (8 atoms): 6 s on 4 vCPUs (AMD EPYC).", "r²SCAN single point, 11 runs: from 4 s (8 atoms, 294 k-points, light settings) to 13 s (8 atoms, 800 k-points, spin-polarised) on 4 vCPUs (AMD EPYC), summing to 96 s.", "r²SCAN single point, 4 runs (16 atoms, spin-polarised): from 9 s (150 k-points, light settings) to 14 s (400 k-points) on 16 vCPUs (AMD EPYC), summing to 44 s.", "r²SCAN relaxation, 3 runs (spin-polarised): from 13 s (8 atoms, 810 k-points, 4 steps) to 17 s (16 atoms, 192 k-points, 5 steps) on 16 vCPUs (AMD EPYC), summing to 44 s.", "r²SCAN single point with band energies (16 atoms, 400 k-points, bands at 166 k-points, spin-polarised): 94 s on 16 vCPUs (Intel Xeon).", "Together these used 55 vCPU-minutes."]}}